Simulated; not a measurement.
{"formula": "C9H17NO6", "space_group": "P2_1", "property": "electric field gradients and quadrupole couplings", "method": {"name": "r²SCAN+rVV10", "program": "dft", "known_error": "In our tests on 74 crystals, 83 quadrupole couplings of various elements lay typically 10% from the measured ones, and within 25% four times in five, though small ones can be far off."}, "notes": ["The gradients are for atoms at rest. Vzz is the tensor's principal value of largest size. A coupling is the size of eQVzz/h, for the isotope's tabulated quadrupole moment Q (Stone, IAEA, INDC(NDS)-0833, 2021). A site's number counts its element's sites in the structure's order.", "Our tests had no ²H, and no ¹⁴N in a molecule. Where water or a CH₃, NH₃ or NH₄ group turns, a measured coupling is an average, and can be far smaller.", "The remaining notes are on the crystal's structure and ground state.", "The gap in r²SCAN+rVV10 is typically 20 to 30% too narrow, by our tests."], "caution": "Some of these results are doubtful; see the notes after them.", "values": {"sites": {"C1": {"Vzz_1e21_V_per_m2": 3.77, "asymmetry": 0.68}, "C2": {"Vzz_1e21_V_per_m2": 3.82, "asymmetry": 0.16}, "C3": {"Vzz_1e21_V_per_m2": 1.06, "asymmetry": 0.66}, "C4": {"Vzz_1e21_V_per_m2": 3.12, "asymmetry": 0.42}, "C5": {"Vzz_1e21_V_per_m2": 3.86, "asymmetry": 0.17}, "C6": {"Vzz_1e21_V_per_m2": -0.83, "asymmetry": 0.81}, "C7": {"Vzz_1e21_V_per_m2": 3.65, "asymmetry": 0.26}, "C8": {"Vzz_1e21_V_per_m2": 4.07, "asymmetry": 0.4}, "C9": {"Vzz_1e21_V_per_m2": 0.92, "asymmetry": 0.09}, "H1": {"Vzz_1e21_V_per_m2": 2.57, "asymmetry": 0.05, "isotope": "2H", "quadrupole_coupling_size_MHz": 0.178, "highest_NQR_line_MHz": 0.135}, "H2": {"Vzz_1e21_V_per_m2": 2.62, "asymmetry": 0.04, "isotope": "2H", "quadrupole_coupling_size_MHz": 0.181, "highest_NQR_line_MHz": 0.137}, "H3": {"Vzz_1e21_V_per_m2": 2.57, "asymmetry": 0.06, "isotope": "2H", "quadrupole_coupling_size_MHz": 0.178, "highest_NQR_line_MHz": 0.136}, "H4": {"Vzz_1e21_V_per_m2": 2.71, "asymmetry": 0.07, "isotope": "2H", "quadrupole_coupling_size_MHz": 0.187, "highest_NQR_line_MHz": 0.143}, "H5": {"Vzz_1e21_V_per_m2": 2.69, "asymmetry": 0.03, "isotope": "2H", "quadrupole_coupling_size_MHz": 0.186, "highest_NQR_line_MHz": 0.141}, "H6": {"Vzz_1e21_V_per_m2": 2.79, "asymmetry": 0.02, "isotope": "2H", "quadrupole_coupling_size_MHz": 0.193, "highest_NQR_line_MHz": 0.146}, "H7": {"Vzz_1e21_V_per_m2": 3.36, "asymmetry": 0.15, "isotope": "2H", "quadrupole_coupling_size_MHz": 0.232, "highest_NQR_line_MHz": 0.183}, "H8": {"Vzz_1e21_V_per_m2": 2.83, "asymmetry": 0.01, "isotope": "2H", "quadrupole_coupling_size_MHz": 0.195, "highest_NQR_line_MHz": 0.147}, "H9": {"Vzz_1e21_V_per_m2": 2.77, "asymmetry": 0.06, "isotope": "2H", "quadrupole_coupling_size_MHz": 0.192, "highest_NQR_line_MHz": 0.147}, "H10": {"Vzz_1e21_V_per_m2": 2.47, "asymmetry": 0.02, "isotope": "2H", "quadrupole_coupling_size_MHz": 0.171, "highest_NQR_line_MHz": 0.129}, "H11": {"Vzz_1e21_V_per_m2": 0.81, "asymmetry": 0.17, "isotope": "2H", "quadrupole_coupling_size_MHz": 0.056, "highest_NQR_line_MHz": 0.044}, "H12": {"Vzz_1e21_V_per_m2": 2.85, "asymmetry": 0.02, "isotope": "2H", "quadrupole_coupling_size_MHz": 0.197, "highest_NQR_line_MHz": 0.149}, "H13": {"Vzz_1e21_V_per_m2": 3.8, "asymmetry": 0.15, "isotope": "2H", "quadrupole_coupling_size_MHz": 0.262, "highest_NQR_line_MHz": 0.207}, "H14": {"Vzz_1e21_V_per_m2": 2.6, "asymmetry": 0.07, "isotope": "2H", "quadrupole_coupling_size_MHz": 0.18, "highest_NQR_line_MHz": 0.138}, "H15": {"Vzz_1e21_V_per_m2": 2.75, "asymmetry": 0.02, "isotope": "2H", "quadrupole_coupling_size_MHz": 0.19, "highest_NQR_line_MHz": 0.144}, "H16": {"Vzz_1e21_V_per_m2": 2.76, "asymmetry": 0.03, "isotope": "2H", "quadrupole_coupling_size_MHz": 0.191, "highest_NQR_line_MHz": 0.145}, "H17": {"Vzz_1e21_V_per_m2": 2.78, "asymmetry": 0.04, "isotope": "2H", "quadrupole_coupling_size_MHz": 0.192, "highest_NQR_line_MHz": 0.146}, "O1": {"Vzz_1e21_V_per_m2": 10.9, "asymmetry": 0.26, "isotope": "17O", "quadrupole_coupling_size_MHz": 6.76, "highest_NQR_line_MHz": 2.0}, "O2": {"Vzz_1e21_V_per_m2": -16.3, "asymmetry": 0.98, "isotope": "17O", "quadrupole_coupling_size_MHz": 10.1, "highest_NQR_line_MHz": 2.68}, "O3": {"Vzz_1e21_V_per_m2": -14.1, "asymmetry": 0.15, "isotope": "17O", "quadrupole_coupling_size_MHz": 8.71, "highest_NQR_line_MHz": 2.6}, "O4": {"Vzz_1e21_V_per_m2": -12.4, "asymmetry": 0.58, "isotope": "17O", "quadrupole_coupling_size_MHz": 7.66, "highest_NQR_line_MHz": 2.17}, "O5": {"Vzz_1e21_V_per_m2": -17.3, "asymmetry": 0.87, "isotope": "17O", "quadrupole_coupling_size_MHz": 10.7, "highest_NQR_line_MHz": 2.9}, "O6": {"Vzz_1e21_V_per_m2": -10.3, "asymmetry": 0.91, "isotope": "17O", "quadrupole_coupling_size_MHz": 6.35, "highest_NQR_line_MHz": 1.7}, "N": {"Vzz_1e21_V_per_m2": 2.56, "asymmetry": 0.92, "Vzz_axis": "at 86° to the line to its nearest atom, an H", "isotope": "14N", "quadrupole_coupling_size_MHz": 1.27, "highest_NQR_line_MHz": 1.24}}}, "structure": {"cell": {"a": 4.753, "b": 16.596, "c": 6.528, "beta": 100.17}, "sites": [["C", "2a", -0.0043, 0, 0.2724], ["C", "2a", 0.0178, 0.7551, 0.1664], ["C", "2a", 0.0573, 0.1655, 0.8216], ["C", "2a", 0.1327, 0.9499, 0.6321], ["C", "2a", 0.1987, 0.2051, 0.1763], ["C", "2a", 0.2927, 0.1525, 1.0103], ["C", "2a", 0.2481, 0.9758, 0.4371], ["C", "2a", 0.3817, 0.9345, 0.8086], ["C", "2a", 0.4237, 0.2219, 0.3662], ["H", "2a", 0.0079, 0.1789, 0.2217], ["H", "2a", 0.0471, 0.8136, 0.8837], ["H", "2a", 0.0157, 1.0018, 0.6791], ["H", "2a", 0.0774, 0.2933, 0.7284], ["H", "2a", 0.1276, 0.628, 0.1647], ["H", "2a", 0.1218, 0.1506, 0.6741], ["H", "2a", 0.2319, 0.3979, 0.4794], ["H", "2a", 0.3229, 0.0899, 0.0583], ["H", "2a", 0.2465, 0.7671, 0.1961], ["H", "2a", 0.2765, 0.318, 0.0553], ["H", "2a", 0.2168, 0.4747, 1.0115], ["H", "2a", 0.3376, 0.2575, 0.4811], ["H", "2a", 0.38, 0.9093, 0.2231], ["H", "2a", 0.3805, 0.0296, 0.4763], ["H", "2a", 0.4996, 0.1738, 0.9798], ["H", "2a", 0.395, 0.7548, 0.6746], ["H", "2a", 0.4973, 0.6646, 0.5642], ["O", "2a", 0.0276, 0.4576, 0.8978], ["O", "2a", 0.0444, 0.3815, 0.4025], ["O", "2a", 0.1635, 0.5544, 0.6945], ["O", "2a", 0.3943, 0.8706, 0.9129], ["O", "2a", 0.4158, 0.9127, 0.3743], ["O", "2a", 0.4371, 0.491, 0.1621], ["N", "2a", 0.1015, 0.2805, 0.0537]], "relaxed_in": "r²SCAN+rVV10", "starting_structure": "a measured one from the Crystallography Open Database"}, "ground_state": {"method": "r²SCAN+rVV10", "program": "dft", "energy_above_hull_meV_per_atom": 132, "magnetic_order": "none"}, "notes_on_the_results": {"notes": ["By Löwdin's projections, N's p orbital along the axis of Vzz holds 1.22 electrons, and the two across it 1.37 each on average. These counts move charge from anions to cations, so they compare only between sites with like neighbours, and to about 0.03 electron. In our tests an imbalance of under 0.2 electron followed the gradient poorly.", "Where the asymmetry is near 1, Vzz's sign and axis say little.", "The remaining notes are on the crystal's structure and ground state.", "Its volume ends 7% smaller than in the measured structure from which it began. The calculation leaves out thermal and zero-point expansion."]}, "run_times": {"this_property": ["r²SCAN+rVV10 single point with electric field gradients (66 atoms, 80 k-points): 27 s on 16 vCPUs (AMD EPYC).", "r²SCAN+rVV10 single point (66 atoms, 80 k-points): 56 s on 16 vCPUs (AMD EPYC).", "Together these used 22 vCPU-minutes."]}}